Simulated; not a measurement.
{"formula": "NaLaFeWO6", "space_group": "P2_1", "property": "relaxed structure and formation energy", "method": {"name": "r²SCAN+U (U = 2.5 eV on Fe and 3 eV on W)", "program": "dft", "known_error": "On oxides and halides with a U in our tests, it missed measured formation enthalpies by 0.03 eV per atom and volumes by 1% on average. Its competing phases and elements may have used one too. Put on one zero, their energies agreed within 0.13 meV per atom in nine of ten, but about one magnetic run in fifty ended in another state."}, "notes": ["The values with spin–orbit coupling rest on a further run, with no atom moved and the spins started along c. All the others leave it out.", "The hull is built from a list of measured and predicted phases of these elements, in the same method. Most of those were relaxed by a learned potential and then loosely by DFT, which in a few left the potential's cell as it was.", "The energies of the metals with a U, and of O₂, F₂ and Cl₂, each have a shift that is fitted to measured formation enthalpies.", "A label such as O1 counts that element's sites, in the structure's order.", "The formation energy is relative to bcc Na, double hcp La, Fe's fitted energy, W's fitted energy and O₂'s fitted energy.", "Our list of phases has no other structure of this formula, so none was compared.", "Its gap is called direct or indirect in the zone of the magnetic cell, which is twice as large as the crystal's primitive cell and folds its bands.", "The formation energy isn't corrected for spin–orbit coupling.", "In our tests on oxides, the gap in r²SCAN with a U missed measured ones by 0.5 eV on average, and was about as often too wide as too narrow.", "With spin–orbit coupling a gap in r²SCAN+U is usually too narrow, so it needn't be nearer the real one than the gap without.", "r²SCAN+U can choose the wrong magnetic order, or give one to a crystal that really has none."], "caution": "Some of these results are doubtful; see the notes after them.", "structure": {"cell": {"a": 5.594, "b": 5.629, "c": 7.818, "beta": 90.08}, "sites": [["Na", "2a", 0.2411, 0, 0.4997], ["La", "2a", 0.2555, 0.9378, -0.0006], ["Fe", "2a", 0.2506, 0.47, 0.2545], ["W", "2a", 0.2489, 0.4728, 0.7312], ["O", "2a", 0.0198, 0.777, 0.2804], ["O", "2a", 0.0629, 0.7508, 0.718], ["O", "2a", 0.1717, 0.4879, 0.9963], ["O", "2a", 0.3349, 0.4523, 0.507], ["O", "2a", 0.4556, 0.2117, 0.8018], ["O", "2a", 0.485, 0.1786, 0.1981]], "relaxed_in": "r²SCAN+U (U = 2.5 eV on Fe and 3 eV on W)", "before_relaxation": {"source": "a calculated one from the Materials Project", "space_group": "P2_1", "cell": {"a": 5.648, "b": 5.602, "c": 8.11, "beta": 90.28}, "sites": [["Na", "2a", 0.2425, 0, 0.4996], ["La", "2a", 0.2525, 0.9928, 0.001], ["Fe", "2a", 0.2536, 0.5142, 0.2591], ["W", "2a", 0.2466, 0.5184, 0.7384], ["O", "2a", 0.0158, 0.8093, 0.279], ["O", "2a", 0.0427, 0.7953, 0.7243], ["O", "2a", 0.1687, 0.53, 0.9901], ["O", "2a", 0.3334, 0.5182, 0.5171], ["O", "2a", 0.4689, 0.2588, 0.8035], ["O", "2a", 0.4944, 0.2397, 0.1901]]}}, "values": {"formation_energy_eV_per_atom": -2.574, "energy_above_hull_meV_per_atom": 0, "band_gap_eV": 1.99, "gap_is_direct": false, "least_direct_gap_eV": 2.01, "density_g_per_cm3": 6.71, "volume_Å3_per_atom": 12.31, "magnetic_order": "antiferromagnetic", "kind_of_order_is_decided_in_this_method": true, "net_moment_μB_per_formula_unit": 0.0, "band_gap_with_spin_orbit_eV": 1.88, "dimensions_of_bonding": 3, "is_polar": true, "nearest_neighbours_Å": {"W–O": 1.82, "Fe–O": 2.03, "Na–O": 2.39, "La–O": 2.41}, "neighbours": {"Na": "9 O at 2.39 to 3.13 Å [2 more O at 3.23 to 3.33 Å]", "La": "11 O (8 at 2.41 to 2.72 and 3 at 3.13 to 3.29 Å) [1 more O at 3.34 Å]", "Fe": "6 O at 2.03 to 2.18 Å [FeO₆ octahedron, angles 86 to 95°]", "W": "6 O at 1.82 to 2.12 Å [WO₆ octahedron, uneven bonds, angles 82 to 98°]", "O1": "1 W at 1.87 Å, 1 Fe at 2.17 Å (W–O–Fe 161°), 2 Na at 2.46 and 2.74 Å and 1 La at 2.72 Å", "O2": "1 W at 1.88 Å, 1 Fe at 2.16 Å (W–O–Fe 157°), 2 Na at 2.42 and 2.79 Å and 1 La at 2.67 Å", "O3": "1 Fe at 2.07 Å, 1 W at 2.12 Å (Fe–O–W 155°) and 4 La (2 at 2.41 to 2.58 and 2 at 3.13 to 3.22 Å)", "O4": "1 W at 1.82 Å, 1 Fe at 2.03 Å (W–O–Fe 151°) and 3 Na (1 at 2.39, 1 at 2.60 and 1 at 3.13 Å)", "O5 and O6": "1 W at 1.95 to 1.96 Å, 1 Fe at 2.15 to 2.18 Å (W–O–Fe 149°), 2 La at 2.43 to 2.58 Å and 1 Na at 2.90 to 2.91 Å"}, "shortest_distances_of_other_pairs_Å": {"Na–W": 3.22, "Na–Fe": 3.27, "La–Fe": 3.3, "La–W": 3.35, "Fe–W": 3.73, "Na–Na": 3.9, "Na–La": 3.92, "La–La": 3.92}, "lowest_mixture_of_other_formulas": [{"formula": "La2WO6", "space_group": "P2_12_12_1", "share_of_atoms": 0.45, "formation_energy_eV_per_atom": -3.272, "structure_is_from": "the Materials Project"}, {"formula": "Na2WO4", "space_group": "Fd-3m", "share_of_atoms": 0.35, "formation_energy_eV_per_atom": -2.284, "structure_is_from": "the Materials Project"}, {"formula": "Fe3O4", "space_group": "Imma", "share_of_atoms": 0.175, "formation_energy_eV_per_atom": -1.65, "structure_is_from": "the Materials Project"}, {"formula": "Fe", "share_of_atoms": 0.025}], "energy_above_that_mixture_meV_per_atom": -13}, "notes_on_the_results": {"notes": ["DFT reaches this structure both by itself and after a learned potential has taken the relaxation's first steps. No distortion of lower symmetry was looked for, except any that an order of spins or orbitals brings, so the crystal may be unstable against one.", "Through its 9 O, Na shares faces with 1 La, 1 Fe and 1 W, edges with 4 Na, 1 La, 3 Fe and 3 W, and corners with 2 Na and 5 La. Through its 11 O, La shares faces with 1 Na, 4 La, 3 Fe and 3 W, edges with 1 Na, 1 Fe and 1 W, and corners with 5 Na and 4 La. Through its 6 O, Fe shares faces with 1 Na and 3 La, edges with 3 Na and 1 La, and corners with 6 W. Through its 6 O, W shares faces with 1 Na and 3 La, edges with 3 Na and 1 La, and corners with 6 Fe.", "The lowest calculated mixture of competing phases rests on the fitted energy of Fe, with which that metal's compounds are usually off by 0.1 eV for each of its atoms, and seldom by over 0.3. Alloys and other metal-rich compounds of Fe are left out in r²SCAN+U, and one of them might lower the mixture.", "Occupations of the d shells' natural orbitals, out of 1 for each spin, with U = 2.5 eV on Fe and 3 eV on W: Fe, majority 1.00 × 2, 0.99 × 3 and minority 0.96, 0.13, 0.08, 0.04 × 2; W, 0.40, 0.39, 0.35, 0.34 × 2 in both spins.", "The electrons with a U may settle in several states, and this is the lowest that a search found in this cell.", "Its band edges weren't searched for again with spin–orbit coupling, so its gap with that may be too wide."]}, "run_times": {"relaxation_and_ground_state": ["The learned potential PET-OMat, first guess at the structure, which DFT may not use (20 atoms): 9 s on 4 vCPUs (Intel Xeon).", "r²SCAN+U single point, 10 runs (20 atoms): from 10 s (24 k-points, light settings) to 97 s (36 k-points, spin-polarised) on 4 vCPUs (AMD EPYC), summing to 7.5 min.", "r²SCAN+U single point, 13 runs (spin-polarised): from 16 s (40 atoms, 12 k-points, light settings) to 69 s (40 atoms, 80 k-points) on 16 vCPUs (AMD EPYC), summing to 6.6 min.", "r²SCAN+U search for the lowest filling of the orbitals, 3 runs (spin-polarised, light settings): from 73 s (40 atoms, 9 k-points) to 5.1 min (20 atoms, 12 k-points) on 4 vCPUs (AMD EPYC), summing to 9.8 min.", "r²SCAN+U relaxation, 2 runs (20 atoms, spin-polarised): 30 s (24 k-points, 8 steps) and 39 s (36 k-points, 7 steps) on 16 vCPUs (AMD EPYC).", "r²SCAN+U single point with band energies, 3 runs (40 atoms, spin-polarised): from 29 s (12 k-points, bands at 13 k-points) to 3.5 min (80 k-points, bands at 69 k-points) on 16 vCPUs (AMD EPYC), summing to 6.0 min.", "r²SCAN+U+SOC single point with band energies (40 atoms, 12 k-points, bands at 13 k-points): 10 min on 16 vCPUs (AMD EPYC).", "Together these used 7.6 vCPU-hours."]}}